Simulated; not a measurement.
{"film": "amorphous In–Ga–Zn oxide (In:Ga:Zn = 1:4:1)", "defect": "one added H", "method": "Plane-wave PAW DFT in VASP 6.6.1, with the potentials In_d, Ga_d_GW, Zn, O and H, at 450 eV, in a periodic amorphous cell of about 72 metal atoms, made self-consistent at the one k-point (¼, ¼, ¼). Each run begins with a rough one in PBEsol, which in a charged cell gives a BRMIX warning, as it starts from neutral atoms. Every run is a single point at a structure that r²SCAN relaxed in our DFT code, in a cell that a learned potential had quenched. A defect's structure is a minimum from a search about one site. It needn't be the lowest there, nor its charge the stable one. The cell has one defect for about 100 O, and a uniform background cancels any charge. Its O are matched to the perfect film's by the least movement, which also names any vacant site, and a distance from the defect is from the nearest of that site and its H. r²SCAN and LAK are meta-GGAs, and HSE06 is a screened hybrid. A quadrupole coupling, as NMR sees it, is C_Q = eQV_zz/h, where V_zz is the largest principal value in size of the electric field gradient at the nucleus, with the atoms at rest and no spin. η is that tensor's asymmetry, from 0 to 1, and near 1 the sign of C_Q means little. Q is 2.85783 for ²H, −25.58 for ¹⁷O, 772 for ¹¹⁵In, 107 for ⁷¹Ga and 122 for ⁶⁷Zn, in mb (Pyykkö, Mol. Phys. 116, 1328, 2018), the last good to 8%. The cores are frozen, so their polarisation is left out. The atoms described are any H, any hydroxyl's O, the nearest metal to any H on metal and, where electrons are trapped, the nearby metal or pair of metals whose spheres gain most s electrons in r²SCAN. Beside an H, those must also match the metals that hold the electrons in our DFT code. If that leaves no O or no metal, the most changed one is added, which is that within 4 Å whose 1s level the defect moves most, up or down. In, Ga and Zn count as bonded to O within 2.65, 2.35 and 2.5 Å, and to H within 2.45, 2.2 and 2.25, and H to O within 1.3.", "film's_making": "The film is modelled by 8 cubic, periodic and stoichiometric cells of 174 atoms, with no surface and no hydrogen of their own. A learned potential cooled each from a melt, at 10 K/ps from 1,900 to 700 K, at no pressure. r²SCAN relaxed the cells to zero pressure, though a cube keeps a shear stress of about 1 GPa, and aged them: it put a vacancy (neutral, and +2) or a proton at each O, or a hydride beside each metal atom, relaxed, undid that and relaxed again, and kept any form that was over 0.04 eV lower with no O–O or metal–metal bond. A wider search can still find lower ones. A sputtered or ALD film isn't made so, and its structure may differ.", "known_errors": "Against PySCF's r²SCAN with all electrons in 11 small molecules, the gradients at In, Ga and Zn were on average 10 to 12% too small with the usual potentials, and 2 to 4% with semicore ones, which free the next s and p shells. With either they were about 4% too small at O, and 3% too large at H. In four cells of amorphous InGaZnO₄, semicore potentials raised In's by 10%, Ga's by 9% and Zn's by 4%. No value here is corrected for that. In five defects' cells with the usual potentials, a cutoff of 600 eV or four k-points moved an element's in r²SCAN by under 1% on average. No larger cell was tried, and no second code has repeated a film.", "lab_check": "Against seven measured couplings of Zn, Ga and O in crystalline oxides and hydroxides, r²SCAN's median miss was 20%, which misses our bar of 15%, LAK's 20% and HSE06's 18%. r²SCAN's were 20 to 26% too small at three Ga, 43% at the one Zn, and up to 17% too large at three O. With semicore potentials, which we tried afterwards, its median miss was 18%. We found none at In or H, or in a film.", "series": "Quadrupole couplings: added H atoms in amorphous In–Ga–Zn oxide (In:Ga:Zn = 1:4:1)", "cell": {"name": "cell 8, site 73", "atoms_with_no_defect": "In12 Ga48 Zn12 O102", "side_Å": 12.8, "film's_density_g/cm³": 5.53}, "charge": "−1", "hydrogen_is": "H on metal", "atoms_within_4_Å_of_the_defect_or_described_below,_by_their_numbers_in_this_cell,_xyz_in_Å": "H 174: 0.00 0.00 0.00; Ga 41: 0.37 1.48 -0.25; O 98: -1.46 0.43 -1.98; O 129: -1.72 -1.91 0.07; Ga 32: 1.74 -1.75 -0.83; Ga 15: -2.49 -0.40 -0.67; O 94: 1.64 1.78 1.21; O 116: 1.23 -2.33 0.85; O 143: -0.32 -0.18 2.82; O 132: 2.83 -0.28 -0.29; In 3: -0.63 -2.09 1.92; O 138: 0.99 1.97 -1.90; O 141: -2.79 0.90 0.57; O 96: -0.52 2.96 0.49; Zn 68: -1.71 1.85 2.00; In 4: 0.38 0.43 -3.19; Ga 29: 1.03 1.09 2.92; O 73: 0.44 -2.76 -1.81; O 80: 1.98 -0.83 -2.56; Ga 43: -1.25 -3.11 -1.28; Ga 23: 3.36 0.79 1.07; O 118: 2.60 -0.23 2.61; Ga 31: 2.36 -2.07 2.30", "about_this_form": ["This form came from a search for H on metal, which usually isn't the lowest at this charge: in r²SCAN a hydroxyl beside a metal–metal bond is often lower.", "The film doesn't go back once this defect is undone, so its changes include a lasting rearrangement."], "nuclei": [{"nucleus": "²H of atom 174", "is": "an H on metal", "neighbours_(and_how_many_O_each_metal_has)": "Ga at 1.54 Å (3 O); nearest O at 2.50 and 2.58 Å", "C_Q_MHz": {"r²SCAN": 0.079, "LAK": 0.082, "HSE06": 0.079}, "η": {"r²SCAN": 0.05, "LAK": 0.05, "HSE06": 0.06}}, {"nucleus": "¹⁷O of atom 143", "is": "the most changed O within 4 Å", "neighbours_(and_how_many_O_each_metal_has)": "Ga at 1.85 Å (5 O), Ga at 2.00 Å (6 O), In at 2.13 Å (6 O)", "from_the_defect_Å": 2.84, "in_the_perfect_film": "Ga at 1.84 Å (5 O), In at 2.14 Å (6 O), Ga at 2.21 Å (6 O), Zn at 2.23 Å (5 O)", "moved_from_there_Å": 0.19, "in_the_perfect_film_in_r²SCAN": {"C_Q_MHz": -3.66, "η": 0.31}, "C_Q_MHz": {"r²SCAN": 4.48, "LAK": 4.27, "HSE06": 4.63}, "η": {"r²SCAN": 0.88, "LAK": 0.88, "HSE06": 0.89}}, {"nucleus": "⁷¹Ga of atom 41", "is": "the nearest metal to an H on metal", "neighbours": "O at 1.83, 1.88 and 1.96 Å; H at 1.54 Å; nearest metal Ga at 2.81 Å", "from_the_defect_Å": 1.54, "in_the_perfect_film": "O at 1.82, 1.84, 1.85 and 1.90 Å; nearest metal Ga at 2.87 Å", "moved_from_there_Å": 1.38, "in_the_perfect_film_in_r²SCAN": {"C_Q_MHz": -17.1, "η": 0.48}, "C_Q_MHz": {"r²SCAN": 31.1, "LAK": 31.3, "HSE06": 32.0}, "η": {"r²SCAN": 0.93, "LAK": 0.93, "HSE06": 0.91}}], "other_atoms_within_4_Å": {"columns": "the atom (and its neighbours), its distance from the defect in Å, C_Q in MHz in the perfect film in r²SCAN, the same here in r²SCAN, LAK and HSE06, and η here in r²SCAN", "rows": ["O 98 (InGa2) 2.50 6.36 5.52 5.21 5.71 0.67", "O 129 (InGa2) 2.58 5.29 5.24 4.93 5.45 0.35", "Ga 32 (5 O) 2.61 19.7 20.2 20.5 20.8 0.24", "Ga 15 (4 O) 2.61 13.0 14.6 14.6 15.0 0.55", "O 94 (Ga4, was Ga3) 2.71 5.77 2.02 1.95 2.08 0.39", "O 116 (InGa2) 2.77 3.75 3.54 3.28 3.75 0.43", "O 132 (Ga3) 2.85 4.89 4.85 4.55 5.00 0.91", "In 3 (6 O) 2.91 -121 -132 -131 -139 0.84", "O 138 (In2Ga) 2.91 5.10 5.45 5.01 5.71 0.47", "O 141 (InGaZn) 2.98 5.65 5.75 5.31 5.98 0.33", "O 96 (Ga3Zn, was Ga3) 3.04 3.89 4.47 4.26 4.58 0.33", "Zn 68 (5 O) 3.22 -19.8 23.4 23.9 23.6 0.08", "In 4 (6 O) 3.24 161 180 177 188 0.55", "Ga 29 (5 O) 3.28 -23.9 -20.1 -20.4 -21.0 0.26", "O 73 (InGa2) 3.33 5.25 5.37 5.02 5.60 0.52", "O 80 (InGa2) 3.34 3.62 3.49 3.33 3.60 0.58", "Ga 43 (4 O) 3.59 16.5 16.2 16.3 16.8 0.24", "Ga 23 (5 O) 3.61 22.1 15.6 15.6 16.0 0.89", "O 118 (InGa3) 3.70 -2.11 -2.52 -2.44 -2.57 0.53", "Ga 31 (4 O) 3.89 -17.5 -15.6 -15.6 -16.3 0.12"]}, "run_times": ["r²SCAN ground state, with core levels and field gradients, in VASP, 2 runs (174 to 175 atoms): 697 to 799 s each on 16 vCPUs (AMD EPYC).", "LAK ground state, with core levels and field gradients, in VASP (175 atoms): 748 s on 16 vCPUs (Intel Xeon).", "HSE06 ground state, with core levels and field gradients, in VASP (175 atoms): 2,540 s on 16 vCPUs (Intel Xeon)."]}